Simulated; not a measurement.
{"formula": "Rb2MgTe2", "space_group": "Ibam", "property": "lattice thermal conductivity", "of": {"temperature_K": 600}, "method": {"name": "the phonons' Boltzmann equation with three-phonon, four-phonon and isotope scattering, and wave-like tunnelling between branches, on forces from r²SCAN+rVV10", "program": "The DFT code, phono3py 4.13 and FourPhonon 1.3, with our own scripts for the force constants", "known_error": "In our tests near 300 K, some in PBEsol, crystals that were too anharmonic for this method or had imaginary modes came out at 0.3 to 4 times the measured value."}, "notes": ["The crystal is taken as perfectly ordered, and any mixing of its elements on one kind of site, as in a solid solution, would usually lower the conductivity, and greatly if their masses differ widely.", "Wavevectors q are in the reciprocal axes of the conventional cell. After ≡ comes the shortest equivalent one.", "The values leave out spin–orbit coupling.", "The remaining notes are on the crystal's structure and ground state.", "The gap in r²SCAN+rVV10 is typically 20 to 30% too narrow, by our tests."], "caution": "Some of these results are doubtful; see the notes after them.", "structure": {"cell": {"a": 7.701, "b": 14.654, "c": 7.117}, "sites": [["Rb", "8j", 0.1701, 0.355, 0], ["Mg", "4a", 0, 0, 0.25], ["Te", "8j", 0.1963, 0.1063, 0]], "relaxed_in": "r²SCAN+rVV10", "starting_structure": "a calculated one, made by putting other elements into a structure from the Materials Project or the Crystallography Open Database and relaxing it with the learned potential PET-OMat"}, "values": {"conductivity_W_per_m_K": null}, "ground_state": {"method": "r²SCAN+rVV10", "program": "dft", "energy_above_hull_meV_per_atom": 0, "magnetic_order": "none"}, "notes_on_the_results": {"notes": ["The conductivity isn't settled, since in displacements as large as thermal motion's at 600 K the cubic forces are 35.4% of the harmonic ones, and we trust force constants of the lattice at rest only up to 30%. Its phonons' widths are on average 7.5% of their frequencies. The fitted force constants give no imaginary phonon.", "The solution itself came to 0.42 W/(m K), as a mean over directions. That and the figures below may be far off, and count as no values. In our tests, crystals that were too anharmonic mostly came out at 0.4 to 0.9 times their measured conductivities, but CuI at 4 times. The force constants were fitted to the forces in 128 randomly displaced supercells, with Born charges found by perturbation theory with r²SCAN.", "By direction, the solution came to 0.35 W/(m K) along a, 0.31 along b and 0.60 along c.", "The heat capacity is 1.02 MJ/(m³ K). In displacements as large as classical thermal motion's, the cubic forces are 35% of the harmonic ones. The strongest bonds set that figure, which says little of a loosely held atom. Over all the modes, most of which carry little heat, the phonons' widths are on average 7.5% of their frequencies, and would be 4.6% without four-phonon scattering. Four-phonon collisions make 22% of the scattering of those that carry the heat.", "Half of the heat is carried by phonons below 25 cm⁻¹, and nine tenths below 84, in a spectrum that reaches 291 and whose widest gap runs from 128 to 213. Half is carried by free paths of over 6.0 nm, in modes that hold 1.4% of the heat capacity. Half is carried by phonons that are faster than 1.3 km/s, and half by those that live longer than 3.5 ps. These medians follow whichever modes still carry the heat, so more scattering can raise them.", "By frequency, in steps of 25 cm⁻¹ from zero, the shares of the heat are 50, 28, 9, 5, 2, 0, 0, 0, 0 and 3%, with 2% above 250. By branch, counted from the lowest at each wavevector, the first 6 carry 23, 25, 24, 4, 2 and 2%, and the other 24 together 20%.", "These are the 8 modes with the largest shares of the heat on this mesh of 990 wavevectors, each with its number of equivalent wavevectors, its frequency, speed and lifetime, and their joint share: branch 3 at q = (1/9, 1/5, 1/11), ×8, 20 cm⁻¹, 2.5 km/s, 9.5 ps, 2.2%; branch 2 at q = (1/9, 0, 0), ×2, 7 cm⁻¹, 1.5 km/s, 71 ps, 2.1%; branch 2 at q = (0, 0, 1/11), ×2, 6 cm⁻¹, 1.5 km/s, 75 ps, 1.9%; branch 3 at q = (0, 1/5, 1/11), ×4, 16 cm⁻¹, 2.5 km/s, 14 ps, 1.8%; branch 3 at q = (1/9, 0, 1/11), ×4, 18 cm⁻¹, 2.8 km/s, 10 ps, 1.7%; branch 3 at q = (0, 0, 1/11), ×2, 14 cm⁻¹, 3.2 km/s, 13 ps, 1.6%; branch 1 at q = (0, 1/5, 1/11), ×4, 8 cm⁻¹, 1.3 km/s, 41 ps, 1.5%; branch 2 at q = (0, 1/5, 0), ×2, 5 cm⁻¹, 1.1 km/s, 97 ps, 1.5%. The modes nearest Γ also stand for the longer waves that the mesh misses, so their shares, and those of the lowest frequencies, depend on the mesh. The four-phonon rates are sampled at random, so the lifetime and share of a mode that is scattered mostly that way can be far off.", "It would be 27% higher without four-phonon scattering, 1% higher with one isotope of each element, and 1% lower by relaxation times, which treat every collision as resisting the flow. Tunnelling between modes gives 27% of it, or 0.11 W/(m K), which is left out of the shares of the heat above. Our own correction for the longest sound waves, which phono3py's mesh samples poorly, gives 8% of the conductivity. In grains of 100 nm, whose walls scatter every phonon, it is 0.38 W/(m K), or 90% as much. That includes 0.11 W/(m K) of tunnelling, which was calculated again with the walls' scattering added to the modes' widths. Of the heat in those grains, tunnelling aside, half is carried below 28 cm⁻¹ and nine tenths below 91, and the lowest three branches carry 68%. With tunnelling, the conductivity within such a grain is 0.30 W/(m K) along a, 0.28 along b and 0.55 along c. Tunnelling isn't calculated again for the mean values without four-phonon scattering and with one isotope of each element, but is held at 0.11 W/(m K).", "By the fitted force constants, the lowest optical mode at Γ is 43 cm⁻¹, with 89% of its kinetic energy on Te and 11% on Rb; and the lowest mode of the waves that double the cell, at the zone-boundary point q = (0, 0, 1) ≡ (0, 1, 0), is 14 cm⁻¹, moving the atoms mostly along c, with 59% of its kinetic energy on Te and 35% on Rb. Under 40 cm⁻¹ the fit can be off by tens of cm⁻¹, and can hide a weak instability. A mode can be low because its atoms are heavy, so these shares needn't show which atom is held most loosely.", "At 600 K its phonons are strongly damped. Heat then also shifts their frequencies, which is left out, and can change the value by a third or more.", "A separate calculation of its harmonic spectrum, by frozen waves, found no imaginary mode at its own wavevectors."]}, "run_times": {"this_property": ["Drawing of randomly displaced supercells: 1 s on 4 vCPUs (Intel Xeon).", "r²SCAN+rVV10 single point, 130 runs: from 5 s (40 atoms, 4 k-points) to 47 s (50 atoms, 6 k-points) on 16 vCPUs, summing to 40 min.", "r²SCAN+rVV10 single point, 2 runs (30 atoms, 4 k-points): 18 to 29 s each on 4 vCPUs (Intel Xeon).", "r²SCAN DFPT permittivity and Born charges with their ground state (10 atoms, 48 k-points, further k-points of its own for the field's response): 46 s on 16 vCPUs (Intel Xeon).", "phono3py and FourPhonon, phonon Boltzmann transport with three-phonon scattering and randomly sampled four-phonon processes, after a fit of force constants to given forces (10 atoms, 990 three-phonon q-points): 3.4 min on 16 vCPUs (AMD EPYC).", "Together these used 12 vCPU-hours."]}}